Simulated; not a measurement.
{"formula": "Ti3Rh2Zn3", "space_group": "P-62m", "property": "relaxed structure and formation energy", "method": {"name": "r²SCAN", "program": "dft", "known_error": "On alloys and other crystals with few anions or none in our tests, it missed measured formation enthalpies by 0.05 eV per atom and volumes by 1.5% on average. Its competing phases and elements may have used any of our builds. Put on one zero, their energies agreed within 0.13 meV per atom in nine of ten, but about one magnetic run in fifty ended in another state."}, "notes": ["A learned potential took the relaxation's first steps, and DFT finished it. No distortion of lower symmetry was looked for, except any that an order of spins or orbitals brings, so the crystal may be unstable against one.", "The hull is built from a list of measured and predicted phases of these elements, in the same method. Most of those were relaxed by a learned potential and then loosely by DFT, which in a few left the potential's cell as it was.", "In our tests the cohesive energies of 22 transition metals missed by 0.4 eV per atom on average, and a compound carries its elements' errors in proportion.", "The states at the Fermi level are averaged over about 0.1 eV.", "The formation energy is relative to ω-Ti (lower in r²SCAN than its usual form), fcc Rh and hcp Zn.", "Our list of phases has no other structure of this formula, so none was compared."], "structure": {"cell": {"a": 6.911, "c": 2.98}, "sites": [["Ti", "3f", 0.4165, 0, 0], ["Rh", "2d", "1/3", "2/3", 0.5], ["Zn", "3g", 0.7766, 0, 0.5]], "relaxed_in": "r²SCAN", "before_relaxation": {"source": "a calculated one from the Alexandria database", "space_group": "P-62m", "cell": {"a": 7, "c": 2.968}, "sites": [["Ti", "3f", 0.4145, 0, 0], ["Rh", "2d", "1/3", "2/3", 0.5], ["Zn", "3g", 0.7758, 0, 0.5]]}}, "values": {"formation_energy_eV_per_atom": -0.493, "energy_above_hull_meV_per_atom": 80, "cohesive_energy_eV_per_atom": 4.16, "band_gap_eV": 0.0, "states_at_fermi_level_per_eV_per_atom": 0.59, "unenhanced_sommerfeld_coefficient_mJ_per_K2_per_mol_of_atoms": 1.38, "density_g_per_cm3": 7.35, "volume_Å3_per_atom": 15.4, "magnetic_order": "none", "dimensions_of_bonding": 3, "is_polar": false, "nearest_neighbours_Å": {"Ti–Rh": 2.56, "Zn–Zn": 2.67}, "neighbours": {"Ti": "4 Rh at 2.56 Å, 6 Zn (2 at 2.90 and 4 at 2.91 Å) and 2 Ti at 2.98 Å", "Rh": "6 Ti at 2.56 Å, 3 Zn at 2.76 Å and 2 Rh at 2.98 Å", "Zn": "4 Zn (2 at 2.67 and 2 at 2.98 Å), 2 Rh at 2.76 Å and 6 Ti (2 at 2.90 and 4 at 2.91 Å)"}, "lowest_mixture_of_other_formulas": [{"formula": "TiZn2", "space_group": "P6_3/mmc", "share_of_atoms": 0.429, "formation_energy_eV_per_atom": -0.29, "structure_is_from": "the Materials Project"}, {"formula": "TiRh2Zn", "space_group": "Fm-3m", "share_of_atoms": 0.357, "formation_energy_eV_per_atom": -0.856, "structure_is_from": "the Materials Project"}, {"formula": "Ti2Rh", "space_group": "I4/mmm", "share_of_atoms": 0.214, "formation_energy_eV_per_atom": -0.667, "structure_is_from": "the Materials Project"}], "energy_above_that_mixture_meV_per_atom": 80}, "notes_on_the_results": {"notes": ["No lower state came from starting with parallel or opposed spins. The first, coarse run had moments, which died in the relaxation."]}, "run_times": {"relaxation_and_ground_state": ["The learned potential PET-MAD, first guess at the structure, which DFT may not use (8 atoms): 12 s on 4 vCPUs (AMD EPYC).", "r²SCAN single point, 9 runs: from 7 s (8 atoms, 300 k-points, light settings) to 31 s (16 atoms, 150 k-points, spin-polarised, light settings) on 4 vCPUs (AMD EPYC), summing to 2.3 min.", "r²SCAN single point, 3 runs (16 atoms, spin-polarised, light settings): from 20 s to 34 s (both of those: 216 k-points) on 16 vCPUs (AMD EPYC), summing to 77 s.", "r²SCAN relaxation, 3 runs (8 atoms): from 11 s to 16 s (both of those: 432 k-points, spin-polarised, 6 steps) on 16 vCPUs (AMD EPYC), summing to 38 s.", "r²SCAN single point with band energies (8 atoms, 468 k-points, bands at 176 k-points): 25 s on 4 vCPUs (AMD EPYC).", "Together these used 42 vCPU-minutes."]}}